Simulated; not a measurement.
{"formula": "Li(O2)4", "space_group": "P2/m", "property": "a calculation that gave no result", "of": {"calculation": "magnetocrystalline anisotropy", "settings": {"functional": "r2SCAN", "self-consistent": false}}, "method": {"name": "magnetocrystalline anisotropy, for the crystal as relaxed in r²SCAN+rVV10", "program": "dft"}, "notes": ["The remaining notes are on the crystal's structure and ground state.", "r²SCAN+rVV10 can give a metal moments that are too large, or that the real one lacks, and can choose the wrong order."], "caution": "The crystal's structure or ground state is in some doubt; see the notes after the results.", "structure": {"cell": {"a": 4.127, "b": 5.707, "c": 4.862, "beta": 113.87}, "sites": [["Li", "1a", 0, 0, 0], ["O", "2m", 0.3346, 0, 0.4492], ["O", "2n", 0.3407, 0.5, 0.4442], ["O", "4o", 0.3366, 0.2509, 0.9455]], "relaxed_in": "r²SCAN+rVV10", "starting_structure": "a calculated one from the Alexandria database"}, "ground_state": {"method": "r²SCAN+rVV10", "program": "dft", "energy_above_hull_meV_per_atom": 51, "magnetic_order": "antiferromagnetic", "kind_of_order_is_decided_in_this_method": false}, "notes_on_the_results": {"notes": ["The anisotropy is not settled, since the spins' response to spin–orbit coupling could not be solved.", "The remaining notes are on the crystal's structure and ground state.", "The crystal's relaxation began in space group P1 with 9 atoms in the primitive cell, and ended within 0.03 Å of the higher symmetry of space group P2/m.", "Another structure of this formula, one from the Materials Project in space group R-3m, lies 7 meV per atom below the crystal.", "The magnetic order is undecided, since the lowest states are too close to rank with confidence.", "The crystal's O₂ or O₃ groups have unpaired electrons, which r²SCAN+rVV10 spreads into a band. The superoxides of K, Rb and Cs are really insulators (Kováčik et al., 2012, arXiv:1206.1423), and this crystal may well be one too."]}, "run_times": {"this_calculation": ["r²SCAN single point with force-theorem magnetic anisotropy, stopped by an error (18 atoms, 200 k-points, spin-polarised): 85 s on 16 vCPUs (AMD EPYC)."]}}